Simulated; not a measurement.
{"formula": "BaPdAs2", "space_group": "Cmcm", "property": "surface energy and work function", "of": {"face": "(1 1 0)", "termination": "Ba, with As at 0.66 Å beneath it as cut"}, "method": {"name": "r²SCAN on a slab", "program": "dft", "known_error": "In our r²SCAN tests, work functions were 0.2 eV too low on average and up to 0.7 (37 faces of 16 crystals), and five elements' mean surface energies within 21% of measurement; compounds' are untested."}, "notes": ["The surface stress is rough: in our test on one face of a metal, it went from 0.8 to 1.9 N/m with the mesh and the thickness.", "The cut breaks 19.3 Ba–As (3.43 to 3.50 Å) and 4.8 Pd–As (2.60 Å) bonds per nm², for the two new faces together.", "The slab is bare and stoichiometric. A learned potential (PET-OMat) chose its cut and starting positions, from which r²SCAN relaxed it. A reconstruction may have been missed, and no other thickness was tried."], "caution": "Some of these results are doubtful; see the notes after them.", "structure": {"cell": {"a": 4.727, "b": 17.349, "c": 4.608}, "sites": [["Ba", "4c", 0, 0.1055, 0.25], ["Pd", "4c", 0, 0.3126, 0.25], ["As", "4c", 0, 0.4619, 0.25], ["As", "4c", 0, 0.7498, 0.25]], "relaxed_in": "r²SCAN", "starting_structure": "a calculated one from the Materials Project", "slab": {"atoms": 24, "thickness_A": 13.7, "surface_cell": {"a": 4.61, "b": 8.99, "gamma": 90.0}}}, "values": {"surface_energy_J_per_m2": 0.7, "work_function_eV": 2.48, "tensile_surface_stress_averaged_over_directions_N_per_m": 1.0, "outer_atoms_move_out_from_slab_middle_A": {"Ba": -0.17}}, "ground_state": {"method": "r²SCAN", "program": "dft", "energy_above_hull_meV_per_atom": 0, "magnetic_order": "none"}, "notes_on_the_results": {"notes": ["The final run, on a finer mesh than the relaxation's, leaves forces of up to 0.09 eV/Å, so the moves are rough."]}, "run_times": {"this_property": ["The learned potential PET-OMat, first guess at the structure, which DFT may not use (8 atoms): 11 s on 4 vCPUs (Intel Xeon).", "The learned potential PET-OMat, screening and relaxations of candidate slabs, 3 runs (at most 112 atoms): from 33 s (1 face) to 2.4 min (13 faces) on 16 vCPUs, summing to 3.7 min.", "r²SCAN relaxation in a fixed cell, 3 runs (cell with vacuum, 5 steps): from 28 s (16 atoms, 64 k-points) to 52 s (24 atoms, 64 k-points) on 16 vCPUs (AMD EPYC), summing to 1.9 min.", "r²SCAN single point, 6 runs: from 14 s (8 atoms, 1,152 k-points) to 58 s (24 atoms, 84 k-points, cell with vacuum) on 16 vCPUs (AMD EPYC), summing to 3.3 min.", "Together these used 2.4 vCPU-hours.", "These runs were for 3 cuts of its faces together."]}}